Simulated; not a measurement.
{"material": "amorphous SiO₂/largely crystalline HfO₂ with an oxide layer of 75% Mg and 25% Pr", "family": "dipole layers between amorphous silica and largely crystalline hafnia", "design": {"dopant": "Mg", "codopant": "Pr", "share": 25}, "added_cations_1e14_per_cm2": {"Mg": 5.44, "Pr": 1.81}, "method": "Learned potentials made this structure. NEP89 quenched the two films, and PET-MAD relaxed them, and then, with every mass set to 25 u, melted the middle of the stack at 5000 K, held it at 3200 K for 4.5 ps, cooled it to 1400 K in 9 ps and then to 100 K, and relaxed it. r²SCAN in our DFT code at 500 eV (PAW, Γ point, dipole correction) then relaxed it for up to 12 steps, towards 0.12 eV/Å. Atoms tagged 0 stayed where the potentials put them, and those tagged 2 moved as one body. The undoped stacks' and crystalline oxides' values were calculated beforehand in our DFT code, with the same PAW files. A threshold shift is the vacuum step of a blank, which is the same stack with a layer of HfO₂, less this stack's. The learned potential is poor for open 4f shells, so it melted La in place of Pr, and only the DFT relaxation tells the two apart. There Pr is trivalent, with its 4f electrons held in the core, so their levels are left out of the gap.", "check_against_measurements": "This method missed its check: for six elements, differences between mean shifts were 0.32 V off, where 0.25 was allowed and predicting no change gives 0.44. That supports a large change's direction, and not its size. The other quantities are unchecked. No measured shift was compared for Pr.", "limits": "There is no silicon channel, gate metal or fixed charge, and the layer was put at the interface by hand. The potentials have no explicit long-range electrostatics. PET-MAD's energies favour large dipoles more than r²SCAN's do, so it probably exaggerates differences between layers. The slab's free faces can set its gap. The melt's height is fixed by an assumed volume for each oxide, which the added thickness mostly repeats.", "note": "This is one small glass. Its step scatters from glass to glass by 0.6 to 1.2 V, depending on the layer, so only the mean of many is a prediction. A state's shares are as our DFT code divides it among the atoms, and another division would give other shares.", "caution": "Some of these results are doubtful; see the notes after them.", "zero_of_the_shifts": "The blank only adds HfO₂ to HfO₂, which should shift nothing, yet its vacuum step lies 0.26 ± 0.05 V from that of the stack with no layer, for an unknown cause. So the zero of these shifts is unsure by about that much, and those from the blank were mostly more negative than the measured ones.", "threshold_shift_of_all_cells_V": {"mean": -0.412, "standard_error": 0.072, "cells": 128, "mean_from_the_stack_with_no_layer": -0.147}, "r2SCAN": {"vacuum_step_hafnia_less_silica_eV": -0.191, "slab_gap_eV": 3.618, "highest_filled_state_shares": {"O": 0.94, "Si": 0.01, "Hf": 0.02, "Mg": 0.01, "Pr": 0.03}, "lowest_empty_state_shares": {"O": 0.68, "Si": 0.29, "Hf": 0.0, "Mg": 0.02, "Pr": 0.01}, "threshold_shift_V": -0.785, "largest_force_left_eV_per_angstrom": 0.041, "dopants": {"Mg": {"effective_coordination_number": 4.3, "oxygen_bond_angstrom": 2.017, "share_of_its_oxygens_on_Si": 0.41, "share_of_its_oxygens_on_Hf": 0.64}, "Pr": {"effective_coordination_number": 4.6, "oxygen_bond_angstrom": 2.399, "share_of_its_oxygens_on_Si": 0.33, "share_of_its_oxygens_on_Hf": 0.56}}, "Si_O_Si_bridges": 44, "oxygens_on_one_Si": 9, "O_O_bonds": 0}, "structure_from_the_learned_potentials": {"cell_angstrom": [10.5, 10.5, 28.0], "elements": "O O O O O O Si O Si Si Si O O O O O Si Si Si O O O O O O Si Si Si O O O Si O O O O Si O O O O Si O O O O Si Si O O Si Si O O Si O O O O O Si Si Si Si O O O Si O O O Si O O Hf O O Hf O Hf O O O Hf O Hf O O O O Hf O Hf Hf Hf Hf O O O O O O Hf O O O Hf O Hf O O O O Hf O O Hf Hf O O O Hf O O Hf O Hf O O O Hf Hf O O O Hf Hf O O O O Hf O O O O Mg Pr Mg O O Pr O Mg Mg O Mg Mg O O O", "tags": "10111001101101000101001001100010000101111001000010001111001111100101010121112212222122111221211121121122211112112222121221122112211122122111222111111111111111111", "positions_angstrom": [[8.035, 2.56, 9.832], [5.072, 6.774, 6.348], [5.89, 5.798, 9.612], [9.802, 4.777, 9.654], [0.35, 8.452, 11.86], [7.881, 7.636, 6.011], [1.552, 8.604, 6.353], [6.356, 8.349, 10.685], [4.352, 5.266, 9.601], [4.148, 9.952, 6.186], [6.888, 9.815, 11.183], [3.704, 6.256, 10.718], [2.979, 3.093, 6.255], [3.573, 2.292, 12.39], [3.766, 5.393, 8.078], [9.77, 1.144, 8.442], [4.413, 2.364, 6.487], [4.012, 9.63, 12.443], [8.202, 1.289, 8.846], [4.075, 3.773, 10.132], [1.189, 4.68, 7.837], [5.832, 3.13, 6.179], [3.372, 10.266, 13.816], [2.469, 7.542, 7.218], [9.342, 5.638, 5.29], [0.73, 6.914, 11.455], [2.902, 9.667, 15.448], [9.357, 4.074, 5.736], [6.7, 7.83, 8.202], [0.802, 9.751, 7.217], [0.992, 6.634, 9.87], [0.252, 5.694, 8.698], [4.373, 0.968, 5.638], [9.897, 6.681, 7.698], [2.63, 5.498, 5.755], [7.781, 4.527, 11.448], [3.447, 0.871, 8.64], [8.24, 2.265, 12.598], [0.66, 9.991, 9.876], [5.919, 2.611, 11.468], [9.886, 6.11, 11.947], [7.42, 2.819, 6.458], [1.883, 1.278, 8.456], [4.211, 5.696, 13.495], [0.444, 3.66, 5.648], [4.423, 2.023, 8.075], [1.805, 4.212, 6.38], [0.62, 0.262, 8.456], [5.459, 10.266, 11.977], [3.784, 10.035, 7.778], [9.432, 7.019, 6.157], [6.34, 7.835, 6.625], [2.738, 9.578, 11.412], [8.24, 6.781, 10.114], [6.748, 7.178, 9.656], [1.938, 6.505, 12.484], [8.34, 2.939, 5.05], [7.462, 1.465, 7.392], [4.284, 8.015, 12.637], [3.924, 1.056, 10.177], [4.343, 2.41, 11.009], [8.877, 5.467, 10.792], [3.59, 6.557, 12.295], [3.541, 6.37, 6.803], [8.438, 3.956, 7.134], [7.44, 0.117, 9.805], [2.795, 9.296, 5.48], [7.525, 2.913, 11.343], [5.598, 9.187, 6.06], [0.721, 0.534, 12.433], [0.24, 7.899, 5.614], [1.134, 9.869, 11.421], [7.784, 3.003, 20.931], [1.595, 8.653, 15.581], [2.316, 6.51, 18.714], [0.972, 6.321, 17.001], [7.783, 10.004, 20.932], [3.945, 1.249, 21.429], [3.671, 4.782, 19.369], [1.28, 6.498, 22.524], [7.827, 1.251, 22.889], [10.312, 6.5, 21.13], [10.311, 3.0, 21.132], [7.908, 2.954, 18.803], [2.574, 4.749, 22.9], [1.28, 2.998, 22.524], [1.901, 0.626, 15.549], [6.668, 1.468, 18.413], [9.028, 1.222, 19.353], [7.827, 4.751, 22.887], [6.534, 2.998, 22.518], [3.675, 8.272, 19.205], [9.197, 4.749, 21.416], [2.493, 3.042, 18.701], [7.951, 6.145, 15.238], [8.034, 10.097, 18.627], [0.134, 1.249, 22.944], [6.248, 6.945, 16.046], [1.2, 3.249, 16.942], [5.387, 1.248, 22.95], [8.883, 6.473, 17.194], [5.878, 6.903, 18.634], [1.28, 9.998, 22.524], [0.133, 4.75, 22.946], [2.533, 6.502, 20.943], [4.182, 8.516, 15.364], [10.258, 4.7, 17.472], [6.775, 4.505, 18.278], [4.982, 1.167, 17.412], [10.31, 9.998, 21.133], [9.882, 4.832, 15.343], [3.748, 1.178, 19.276], [5.058, 9.999, 21.137], [6.534, 6.498, 22.518], [2.574, 1.252, 22.901], [5.387, 8.248, 22.949], [4.961, 8.078, 17.288], [9.197, 1.249, 21.417], [9.089, 4.738, 19.273], [2.532, 3.003, 20.941], [7.784, 6.503, 20.931], [7.698, 6.376, 18.842], [9.472, 7.738, 14.911], [2.575, 8.251, 22.898], [3.946, 8.248, 21.427], [9.581, 10.038, 17.154], [10.461, 8.148, 16.615], [5.387, 4.748, 22.949], [7.826, 8.25, 22.886], [1.325, 1.14, 18.422], [2.38, 9.974, 18.878], [0.283, 1.374, 16.583], [0.133, 8.248, 22.946], [5.058, 2.999, 21.137], [4.092, 3.048, 17.449], [6.534, 9.998, 22.519], [9.198, 8.249, 21.416], [1.178, 8.396, 18.467], [9.117, 2.906, 17.162], [8.64, 8.265, 19.238], [5.058, 6.498, 21.135], [3.945, 4.748, 21.428], [2.532, 10.005, 20.942], [1.234, 4.739, 18.944], [3.616, 6.341, 17.194], [7.151, 4.312, 14.903], [2.206, 1.552, 13.719], [5.086, 3.198, 14.193], [8.801, 8.057, 13.062], [3.545, 10.022, 17.099], [6.256, 9.622, 17.696], [1.894, 5.251, 14.983], [8.123, 9.77, 12.252], [8.757, 3.2, 15.007], [4.952, 4.991, 17.937], [9.83, 1.574, 14.836], [5.409, 7.321, 14.267], [9.351, 0.804, 13.085], [5.41, 1.485, 15.561], [7.264, 7.005, 13.574], [2.712, 3.368, 14.547]]}, "structure_after_r2SCAN": {"cell_angstrom": [10.5, 10.5, 28.0], "elements": "O O O O O O Si O Si Si Si O O O O O Si Si Si O O O O O O Si Si Si O O O Si O O O O Si O O O O Si O O O O Si Si O O Si Si O O Si O O O O O Si Si Si Si O O O Si O O O Si O O Hf O O Hf O Hf O O O Hf O Hf O O O O Hf O Hf Hf Hf Hf O O O O O O Hf O O O Hf O Hf O O O O Hf O O Hf Hf O O O Hf O O Hf O Hf O O O Hf Hf O O O Hf Hf O O O O Hf O O O O Mg Pr Mg O O Pr O Mg Mg O Mg Mg O O O", "tags": "10111001101101000101001001100010000101111001000010001111001111100101010121112212222122111221211121121122211112112222121221122112211122122111222111111111111111111", "positions_angstrom": [[8.024, 2.569, 9.796], [5.072, 6.774, 6.348], [5.91, 5.749, 9.58], [9.807, 4.755, 9.63], [0.374, 8.427, 11.818], [7.881, 7.636, 6.011], [1.552, 8.604, 6.353], [6.347, 8.311, 10.631], [4.383, 5.19, 9.567], [4.148, 9.952, 6.186], [6.877, 9.774, 11.111], [3.636, 6.171, 10.599], [2.979, 3.093, 6.255], [3.625, 2.174, 12.381], [3.766, 5.393, 8.078], [9.77, 1.144, 8.442], [4.413, 2.364, 6.487], [4.019, 9.513, 12.294], [8.202, 1.289, 8.846], [4.166, 3.699, 10.119], [1.189, 4.68, 7.837], [5.832, 3.13, 6.179], [3.316, 10.059, 13.654], [2.469, 7.542, 7.218], [9.342, 5.638, 5.29], [0.726, 6.894, 11.416], [2.792, 9.359, 15.192], [9.357, 4.074, 5.736], [6.7, 7.83, 8.202], [0.802, 9.751, 7.217], [0.995, 6.636, 9.835], [0.252, 5.694, 8.698], [4.373, 0.968, 5.638], [9.897, 6.681, 7.698], [2.63, 5.498, 5.755], [7.778, 4.508, 11.414], [3.447, 0.871, 8.64], [8.403, 2.238, 12.487], [0.632, 9.905, 9.807], [5.981, 2.519, 11.487], [9.889, 6.088, 11.899], [7.42, 2.819, 6.458], [1.883, 1.278, 8.456], [4.203, 5.558, 13.317], [0.444, 3.66, 5.648], [4.423, 2.023, 8.075], [1.805, 4.212, 6.38], [0.62, 0.262, 8.456], [5.458, 10.205, 11.897], [3.784, 10.035, 7.778], [9.432, 7.019, 6.157], [6.34, 7.835, 6.625], [2.774, 9.473, 11.22], [8.254, 6.757, 10.068], [6.752, 7.133, 9.634], [1.939, 6.458, 12.415], [8.34, 2.939, 5.05], [7.462, 1.465, 7.392], [4.322, 7.901, 12.422], [3.966, 1.015, 10.157], [4.408, 2.341, 11.022], [8.873, 5.443, 10.761], [3.581, 6.463, 12.167], [3.541, 6.37, 6.803], [8.438, 3.956, 7.134], [7.432, 0.104, 9.757], [2.795, 9.296, 5.48], [7.556, 2.899, 11.324], [5.598, 9.187, 6.06], [0.793, 0.512, 12.268], [0.24, 7.899, 5.614], [1.186, 9.802, 11.32], [7.755, 2.645, 20.544], [1.514, 8.307, 15.333], [2.274, 6.149, 18.379], [0.895, 6.026, 16.756], [7.754, 9.646, 20.545], [3.916, 0.891, 21.042], [3.638, 4.428, 18.983], [1.251, 6.14, 22.137], [7.798, 0.893, 22.502], [10.283, 6.142, 20.743], [10.282, 2.642, 20.745], [7.855, 2.613, 18.432], [2.546, 4.391, 22.513], [1.251, 2.64, 22.137], [1.785, 0.302, 15.348], [6.632, 1.101, 18.104], [9.007, 0.883, 18.956], [7.798, 4.392, 22.5], [6.505, 2.64, 22.132], [3.644, 7.903, 18.809], [9.168, 4.391, 21.029], [2.475, 2.693, 18.325], [7.946, 5.88, 14.9], [7.954, 9.763, 18.31], [0.105, 0.891, 22.558], [6.248, 6.678, 15.729], [1.134, 2.866, 16.698], [5.359, 0.89, 22.563], [8.835, 6.146, 16.847], [5.798, 6.504, 18.261], [1.251, 9.64, 22.138], [0.104, 4.392, 22.559], [2.505, 6.144, 20.556], [4.062, 8.158, 15.069], [10.235, 4.342, 17.126], [6.737, 4.147, 17.861], [4.97, 0.778, 17.076], [10.281, 9.64, 20.746], [9.906, 4.574, 15.003], [3.723, 0.846, 18.899], [5.029, 9.64, 20.75], [6.505, 6.139, 22.131], [2.546, 0.894, 22.514], [5.358, 7.889, 22.562], [4.896, 7.745, 16.968], [9.168, 0.891, 21.03], [9.037, 4.394, 18.893], [2.503, 2.645, 20.554], [7.756, 6.144, 20.544], [7.635, 6.017, 18.471], [9.442, 7.492, 14.664], [2.546, 7.893, 22.511], [3.918, 7.89, 21.04], [9.495, 9.719, 16.846], [10.348, 7.838, 16.415], [5.358, 4.39, 22.562], [7.797, 7.892, 22.499], [1.267, 0.79, 18.167], [2.325, 9.643, 18.526], [0.138, 1.048, 16.378], [0.104, 7.889, 22.559], [5.029, 2.64, 20.75], [4.104, 2.702, 17.04], [6.505, 9.639, 22.132], [9.169, 7.89, 21.029], [1.116, 8.073, 18.194], [9.053, 2.593, 16.8], [8.606, 7.908, 18.834], [5.03, 6.14, 20.748], [3.916, 4.39, 21.041], [2.503, 9.647, 20.555], [1.199, 4.398, 18.621], [3.527, 5.938, 16.776], [7.135, 4.071, 14.576], [2.126, 1.456, 13.664], [4.95, 3.033, 14.26], [8.762, 7.962, 12.904], [3.501, 9.694, 16.776], [6.177, 9.28, 17.367], [1.934, 5.291, 14.778], [8.135, 9.7, 12.139], [8.773, 2.96, 14.556], [4.916, 4.653, 17.578], [9.838, 1.311, 14.588], [5.44, 7.131, 14.001], [9.394, 0.648, 12.857], [5.434, 1.086, 15.243], [7.258, 6.827, 13.26], [2.632, 3.274, 14.432]]}, "notes_on_the_results": {"known_limit": "Where our DFT code holds a lanthanide's 4f shell in the core, it uses pslibrary's PAW files with an added f projector. That projector was set by agreement with VASP, so a repeat in VASP isn't wholly independent. "}, "run_times": ["melt and quench of 2 cells with the learned potential PET-MAD, 64 runs (161 atoms): 2,188 to 4,863 s each on 4 vCPUs (AMD EPYC, Intel Xeon).", "r²SCAN relaxation in our DFT code, 128 runs (161 atoms): 121 to 919 s each on 16 vCPUs (AMD EPYC, Intel Xeon).", "HSE06 single point in our DFT code, 4 runs (161 atoms): 596 to 662 s each on 16 vCPUs (AMD EPYC)."]}